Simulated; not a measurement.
{"material": "amorphous Ca₀.₈Al₀.₂O₁.₁ on GaN", "family": "amorphous insulators on GaN and silicon carbide", "design": {"channel": "GaN", "host": "Ca", "guest": "Al", "share": 0.2, "nitrogen": 0}, "what": "one cell of amorphous Ca₀.₈Al₀.₂O₁.₁", "formula": "Al10Ca40O55", "method": "Quenched from the melt with the learned potential PET-MAD, which also gave the vibrations, and relaxed with its cell in r²SCAN (our DFT code). The gap with vibrations is from one snapshot, so its difference from the gap at rest is noisy. A gap is at Γ. It passes over one filled level for every 20 anions, and up to as many empty ones that are spread over fewer than ten atoms. Our DFT code is version 0.2.0, and VASP is version 6.6.1, in our patched build r10. PET-MAD gives forces in two ways, as the gradient of its energy and by a quicker direct prediction, which needn't agree with it. This cell was quenched with the gradient, and the glasses in the method's own check against measurements with the direct forces. The optical permittivity is from r²SCAN in VASP.", "check_against_measurements": {"summary": "Barriers for holes were compared with 18 photoemission values from three groups, mostly of simple oxides on GaN. A change of insulator within one group's values was 0.63 eV off, against 1.03 eV for predicting no change, but among the metal oxides alone it was hardly better than predicting no change. Barriers for electrons failed the same check (1.6 eV off, no better than no change), and oxynitrides, the interface's own dipole and the other properties are unchecked.", "properties": {"barrier for holes": {"bar": "missed, with an error in a change of 0.63 eV, where 0.5 was allowed and predicting no change gives 1.03", "least_change_taken_as_resolved": "0.65 eV"}}, "failed": {"barrier for electrons": "an error in a change of 1.63 eV, against a bar of 0.50 and 1.60 for predicting no change"}}, "known_limit": "Against 12 measured cases on GaN and SiC, ten of this method's conduction edges were within about 0.8 eV, as often high as low. MgO's was about 3 eV too low, and that of an oxide of Al and Ti 1.5 eV too high. So a change in the barrier for electrons between insulators was no better than predicting none.", "caveats": ["By our own rule, a cell is partly crystallised if its cations' strongest Bragg peak is over half a perfect crystal's. Glassy ones have 0.15 to 0.4 of it, and some lie between.", "The hybrid's gaps of these glasses can miss those of real films by about 2 eV either way. Silica's is 9.9 eV against a measured 8.9 (Afanas'ev and Stesmans, 2000), and MgO's barriers on GaN are 2.3 eV for holes and 0.1 for electrons, against a measured 1.2 and 2.8 (Supardan and colleagues, 2019)."], "quench_ps": 13.8, "partly_crystallised": false, "density_g_cm3": 2.862, "optical_permittivity_zz": 3.1, "gap_ev": {"r2scan": 3.399, "hse06": 4.351, "dielectric_dependent_pbe0": 5.714, "dielectric_dependent_pbe0_with_vibrations": 5.394}, "cations": {"Al": {"anions_around": 4.0, "median_bond_angstrom": 1.77}, "Ca": {"anions_around": 5.1, "median_bond_angstrom": 2.339}}, "largest_force_left_ev_angstrom": 0.034, "structure_from_learned_potential": {"lattice_angstrom": [[11.726, 0.0, 0.0], [0.0, 11.726, 0.0], [0.0, 0.0, 11.726]], "sites_fractional": [["O", 0.7559, 0.6719, 0.1853], ["O", 0.5907, 0.0888, 0.134], ["O", 0.0228, 0.6591, 0.1504], ["Ca", 0.4127, 0.7099, 0.6866], ["O", 0.4119, 0.9727, 0.3341], ["O", 0.5224, 0.2914, 0.7296], ["Ca", 0.1128, 0.5083, 0.987], ["Ca", 0.7301, 0.8247, 0.5205], ["Ca", 0.8967, 0.8134, 0.2393], ["O", 0.1233, 0.9894, 0.4089], ["Ca", 0.9701, 0.4775, 0.2172], ["O", 0.8909, 0.8063, 0.4256], ["O", 0.8472, 0.1198, 0.0538], ["Ca", 0.8634, 0.7584, 0.7894], ["Ca", 0.0032, 0.1267, 0.271], ["O", 0.794, 0.3279, 0.499], ["Al", 0.4399, 0.169, 0.7071], ["Ca", 0.347, 0.8098, 0.0096], ["O", 0.0491, 0.088, 0.9343], ["O", 0.2971, 0.2319, 0.3586], ["Al", 0.2073, 0.3096, 0.1281], ["Ca", 0.8688, 0.6207, 0.0315], ["Ca", 0.0358, 0.965, 0.7916], ["Ca", 0.4501, 0.4741, 0.1221], ["O", 0.5077, 0.8581, 0.1132], ["O", 0.545, 0.2416, 0.3978], ["Ca", 0.8897, 0.4952, 0.7937], ["O", 0.6696, 0.547, 0.3943], ["O", 0.3283, 0.1705, 0.8091], ["O", 0.6537, 0.9961, 0.4828], ["Al", 0.6474, 0.6521, 0.2885], ["O", 0.906, 0.4346, 0.0286], ["O", 0.0746, 0.7808, 0.6097], ["O", 0.8371, 0.913, 0.6807], ["Ca", 0.9786, 0.938, 0.5373], ["O", 0.5131, 0.0393, 0.7162], ["Al", 0.7243, 0.037, 0.0769], ["O", 0.3881, 0.0118, 0.9831], ["O", 0.393, 0.4167, 0.4712], ["Al", 0.5197, 0.9881, 0.0419], ["O", 0.7393, 0.6706, 0.9051], ["O", 0.5854, 0.3511, 0.1644], ["O", 0.5273, 0.5771, 0.6303], ["Ca", 0.2077, 0.6388, 0.2185], ["Ca", 0.9216, 0.2291, 0.6361], ["Al", 0.6699, 0.2896, 0.7819], ["Al", 0.9141, 0.3418, 0.4087], ["O", 0.1549, 0.3199, 0.9803], ["Ca", 0.181, 0.1485, 0.511], ["O", 0.9909, 0.4737, 0.4112], ["Ca", 0.7463, 0.3117, 0.0795], ["O", 0.2114, 0.333, 0.6015], ["Ca", 0.4619, 0.9868, 0.521], ["Ca", 0.345, 0.9635, 0.7904], ["O", 0.6499, 0.9704, 0.9602], ["O", 0.5091, 0.6138, 0.2338], ["Ca", 0.6649, 0.1753, 0.5317], ["Ca", 0.2347, 0.0015, 0.255], ["O", 0.9254, 0.8882, 0.9441], ["O", 0.4603, 0.4739, 0.9231], ["Ca", 0.1874, 0.3948, 0.4207], ["Ca", 0.2169, 0.8267, 0.4843], ["Ca", 0.2294, 0.125, 0.9863], ["Al", 0.9556, 0.0113, 0.0263], ["O", 0.6565, 0.2517, 0.9243], ["O", 0.3931, 0.1691, 0.5654], ["O", 0.0128, 0.233, 0.4384], ["O", 0.1964, 0.8613, 0.8741], ["Ca", 0.1557, 0.2606, 0.7609], ["O", 0.1641, 0.4361, 0.1988], ["Al", 0.3645, 0.5859, 0.8991], ["Ca", 0.6043, 0.5688, 0.8236], ["O", 0.2893, 0.5742, 0.7686], ["Ca", 0.3753, 0.4285, 0.6607], ["O", 0.3535, 0.2919, 0.0966], ["O", 0.9805, 0.3328, 0.7803], ["O", 0.8596, 0.3213, 0.267], ["Ca", 0.6978, 0.0143, 0.7738], ["Ca", 0.9704, 0.2638, 0.9548], ["O", 0.1544, 0.1726, 0.1653], ["O", 0.8374, 0.6232, 0.6456], ["Ca", 0.4193, 0.789, 0.2728], ["O", 0.2793, 0.61, 0.021], ["Ca", 0.6118, 0.9565, 0.2984], ["O", 0.7583, 0.9271, 0.1695], ["O", 0.3438, 0.869, 0.619], ["O", 0.717, 0.4276, 0.7588], ["O", 0.0656, 0.0962, 0.6599], ["O", 0.2963, 0.6769, 0.3904], ["Ca", 0.4678, 0.5822, 0.4334], ["Ca", 0.9617, 0.6498, 0.5092], ["Ca", 0.4623, 0.2031, 0.2264], ["Ca", 0.1478, 0.7063, 0.7673], ["O", 0.0089, 0.6365, 0.8785], ["Al", 0.4069, 0.2693, 0.4519], ["Ca", 0.6721, 0.3701, 0.3306], ["O", 0.6041, 0.7745, 0.3695], ["O", 0.4512, 0.7093, 0.873], ["Ca", 0.707, 0.5006, 0.5774], ["Ca", 0.6681, 0.784, 0.0449], ["Ca", 0.0884, 0.8072, 0.0377], ["O", 0.7454, 0.1844, 0.7059], ["Ca", 0.4684, 0.2814, 0.9383], ["O", 0.2452, 0.8218, 0.1684], ["O", 0.0157, 0.9604, 0.1534]]}, "structure_after_r2scan": {"lattice_angstrom": [[11.602, -0.094, -0.168], [-0.094, 11.699, -0.099], [-0.168, -0.099, 11.771]], "sites_fractional": [["O", 0.7382, 0.6918, 0.1768], ["O", 0.599, 0.0974, 0.1324], ["O", 0.0178, 0.6545, 0.1551], ["Ca", 0.4321, 0.7186, 0.7058], ["O", 0.4082, 0.9892, 0.3291], ["O", 0.5218, 0.2978, 0.7571], ["Ca", 0.1097, 0.5029, 0.9898], ["Ca", 0.7239, 0.8273, 0.5217], ["Ca", 0.8948, 0.8188, 0.2407], ["O", 0.1234, 0.9735, 0.4159], ["Ca", 0.981, 0.4703, 0.218], ["O", 0.8834, 0.8007, 0.4253], ["O", 0.8636, 0.1168, 0.0514], ["Ca", 0.8603, 0.7556, 0.789], ["Ca", 0.9588, 0.1262, 0.2491], ["O", 0.7852, 0.3338, 0.4895], ["Al", 0.4464, 0.1723, 0.7163], ["Ca", 0.344, 0.8166, 0.0118], ["O", 0.0604, 0.0868, 0.9236], ["O", 0.2905, 0.2393, 0.3675], ["Al", 0.2033, 0.303, 0.1328], ["Ca", 0.8605, 0.6167, 0.0368], ["Ca", 0.0414, 0.9585, 0.7809], ["Ca", 0.4338, 0.4679, 0.1303], ["O", 0.5107, 0.8653, 0.1233], ["O", 0.5386, 0.2525, 0.3806], ["Ca", 0.8939, 0.4954, 0.7924], ["O", 0.6661, 0.5551, 0.3864], ["O", 0.3213, 0.1617, 0.7982], ["O", 0.6489, 0.9999, 0.4829], ["Al", 0.6365, 0.6609, 0.2835], ["O", 0.9136, 0.4327, 0.0292], ["O", 0.0705, 0.7854, 0.618], ["O", 0.829, 0.9096, 0.6806], ["Ca", 0.9722, 0.9398, 0.5327], ["O", 0.5158, 0.0404, 0.7262], ["Al", 0.738, 0.0396, 0.0906], ["O", 0.3984, 0.0127, 0.9794], ["O", 0.3979, 0.4266, 0.4779], ["Al", 0.5301, 0.989, 0.0447], ["O", 0.7384, 0.6568, 0.8984], ["O", 0.5946, 0.3701, 0.134], ["O", 0.5355, 0.5845, 0.6359], ["Ca", 0.2086, 0.6405, 0.2173], ["Ca", 0.9145, 0.2284, 0.6291], ["Al", 0.6764, 0.2859, 0.7802], ["Al", 0.9075, 0.3361, 0.4044], ["O", 0.1564, 0.3185, 0.9839], ["Ca", 0.1638, 0.1516, 0.4952], ["O", 0.9951, 0.4638, 0.4105], ["Ca", 0.7615, 0.3116, 0.0792], ["O", 0.2118, 0.3334, 0.5983], ["Ca", 0.46, 0.9912, 0.5216], ["Ca", 0.3446, 0.9662, 0.7889], ["O", 0.665, 0.9577, 0.9769], ["O", 0.4942, 0.6194, 0.2309], ["Ca", 0.6541, 0.1826, 0.5221], ["Ca", 0.1984, 0.9904, 0.247], ["O", 0.9321, 0.8877, 0.9314], ["O", 0.4553, 0.4705, 0.9348], ["Ca", 0.1982, 0.4094, 0.4237], ["Ca", 0.2142, 0.8215, 0.4954], ["Ca", 0.2426, 0.1331, 0.9806], ["Al", 0.9708, 0.0093, 0.0151], ["O", 0.6854, 0.2414, 0.9196], ["O", 0.4271, 0.1849, 0.5679], ["O", 0.9858, 0.2123, 0.4328], ["O", 0.202, 0.8548, 0.8708], ["Ca", 0.1537, 0.2525, 0.7522], ["O", 0.1758, 0.4373, 0.1996], ["Al", 0.3682, 0.5872, 0.9083], ["Ca", 0.6026, 0.544, 0.8238], ["O", 0.3032, 0.5822, 0.7698], ["Ca", 0.3763, 0.4283, 0.6672], ["O", 0.3505, 0.2724, 0.1043], ["O", 0.9822, 0.3321, 0.7763], ["O", 0.8552, 0.3193, 0.2597], ["Ca", 0.7046, 0.0202, 0.784], ["Ca", 0.9729, 0.2589, 0.9468], ["O", 0.135, 0.1733, 0.1691], ["O", 0.8472, 0.6169, 0.6449], ["Ca", 0.4114, 0.8008, 0.2755], ["O", 0.273, 0.6149, 0.0183], ["Ca", 0.617, 0.9588, 0.3001], ["O", 0.7889, 0.9798, 0.2163], ["O", 0.3544, 0.8642, 0.6206], ["O", 0.7228, 0.4224, 0.7493], ["O", 0.0603, 0.0963, 0.6525], ["O", 0.2894, 0.6771, 0.3921], ["Ca", 0.4669, 0.5961, 0.4392], ["Ca", 0.9615, 0.6486, 0.5071], ["Ca", 0.4346, 0.1653, 0.2414], ["Ca", 0.1485, 0.6982, 0.7676], ["O", 0.0103, 0.6383, 0.8856], ["Al", 0.4101, 0.2798, 0.4525], ["Ca", 0.6645, 0.3777, 0.314], ["O", 0.5933, 0.7786, 0.3721], ["O", 0.4672, 0.7074, 0.8968], ["Ca", 0.7082, 0.5026, 0.5716], ["Ca", 0.6291, 0.7562, 0.0208], ["Ca", 0.0837, 0.792, 0.0268], ["O", 0.7404, 0.1827, 0.6947], ["Ca", 0.5013, 0.2821, 0.9705], ["O", 0.2426, 0.8203, 0.1651], ["O", 0.0241, 0.9511, 0.1424]]}, "run_times": ["r²SCAN and HSE06 on the channel's crystal in our DFT code (4 atoms): 11 s on 16 vCPUs (Intel Xeon).", "melt and quench of the insulator on the channel with PET-MAD, 10 runs (303 atoms): 1,253 to 3,545 s each on 16 vCPUs (AMD EPYC).", "r²SCAN relaxation of the stack in our DFT code, 10 runs (393 atoms): 460 to 1,473 s each on 16 vCPUs (AMD EPYC, Intel Xeon).", "melt, quench and vibrations of the glass with PET-MAD, on its energy's gradient, 6 runs (105 atoms): 3,634 to 4,591 s each on 4 vCPUs (AMD EPYC).", "r²SCAN relaxation of the glass in our DFT code, 6 runs (105 atoms): 184 to 454 s each on 16 vCPUs (AMD EPYC, Intel Xeon).", "levels of the glass in our DFT code, once with HSE06 and twice with dielectric-dependent PBE0, 6 runs (105 atoms): 200 to 403 s each on 16 vCPUs (AMD EPYC, Intel Xeon)."]}